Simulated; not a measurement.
{"formula": "Mg2Ru5P3", "space_group": "Cmc2_1", "property": "Bader charges", "method": {"name": "r²SCAN, with Bader's analysis of the density", "program": "our DFT code", "known_error": "In our tests on over 100 crystals, our DFT code's and VASP's mean charges of an element differed by 0.01 e in the median, and by about 0.3 e at most, in perchlorates, where our DFT code's match a calculation with all the electrons."}, "notes": ["Sites are numbered by element in the order of the structure's list, and are given only where an element's atoms differ by 0.05 e or more.", "A Bader charge is not an oxidation state: in a salt it's usually smaller, and in an alloy it also counts how the atoms share the space.", "Our own script averages the atoms' charges, and gives any maximum of the density on a bond between two like atoms of a non-metal or metalloid to those atoms.", "Electrons between the atoms, as in an electride, count as an atom's unless the density has a maximum there."], "structure": {"cell": {"a": 3.888, "b": 23.279, "c": 6.085}, "sites": [["Mg", "4a", 0, 0.0215, 0], ["Mg", "4a", 0, 0.3273, 0.0187], ["Ru", "4a", 0, 0.0941, 0.3649], ["Ru", "4a", 0, 0.2046, 0.8092], ["Ru", "4a", 0, 0.2073, 0.2469], ["Ru", "4a", 0, 0.3714, 0.5305], ["Ru", "4a", 0, 0.446, 0.1636], ["P", "4a", 0, 0.1078, 0.7522], ["P", "4a", 0, 0.273, 0.53], ["P", "4a", 0, 0.456, 0.7841]], "relaxed_in": "r²SCAN", "starting_structure": "a calculated one from the Alexandria database"}, "values": {"mean_charges_e": {"Mg": 1.64, "Ru": -0.34, "P": -0.53}, "charges_of_unlike_sites_e": {"Ru1": -0.45, "Ru2": -0.29, "Ru3": -0.41, "Ru4": -0.06, "Ru5": -0.47, "P1": -0.63, "P2": -0.26, "P3": -0.69}, "mean_basin_volumes_Å3": {"Mg": 5.2, "Ru": 16.7, "P": 14.6}}, "ground_state": {"method": "r²SCAN", "program": "our DFT code", "energy_above_hull_meV_per_atom": 41, "magnetic_order": "none"}, "run_times": {"this_property": ["Our DFT code, r²SCAN single point with Bader charges (20 atoms, 360 k-points): 61 s on 16 vCPUs (Intel Xeon)."]}}